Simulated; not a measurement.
{"formula": "Cs2SrAs2O6", "space_group": "R-3m", "property": "effective masses", "method": {"name": "r²SCAN without spin–orbit coupling or phonons, as the bare bands' conductivity masses, averaged over each edge's carriers at 300 K", "program": "The DFT code and BoltzTraP2 26.3.1", "known_error": "In our tests against HSE06 with spin–orbit coupling, r²SCAN's mean masses were 8% off for the electrons of 12 semiconductors and 13% off for the holes of nine, which were mostly too light."}, "notes": ["A carrier's mass is the harmonic mean over directions.", "The distance to the next band is the least at one k-point, among the states within 0.1 eV of the edge.", "Coordinates of k are in the reciprocal axes of the conventional cell.", "The remaining notes are on the crystal's structure and ground state.", "The gap in r²SCAN is typically 20 to 30% too narrow, by our tests."], "values": {"electron_mass_mₑ": 0.79, "electron_masses_by_direction_mₑ": {"in the ab plane": 0.74, "along c": 0.91}, "electron_density_of_states_mass_mₑ": 0.75, "effective_density_of_conduction_states_at_300_K_per_cm3": 1.6e+19, "conduction_bottom_at": "zone-boundary point k = (0, 0, 1.5)", "distance_to_the_next_conduction_band_eV": 1.34, "hole_mass_mₑ": 1.4, "hole_masses_by_direction_mₑ": {"in the ab plane": 2.3, "along c": 0.82}, "hole_density_of_states_mass_mₑ": 1.5, "effective_density_of_valence_states_at_300_K_per_cm3": 4.7e+19, "valence_top_at": "zone-boundary point k = (0, 0, 1.5)", "distance_to_the_next_valence_band_eV": 0.72}, "structure": {"cell": {"a": 6.343, "c": 18.659}, "sites": [["Cs", "6c", 0, 0, 0.2283], ["Sr", "3a", 0, 0, 0], ["As", "6c", 0, 0, 0.4347], ["O", "18h", 0.1473, 0.8527, 0.5907]], "relaxed_in": "r²SCAN", "starting_structure": "a calculated one from the Alexandria database"}, "ground_state": {"method": "r²SCAN", "program": "dft", "energy_above_hull_meV_per_atom": 22, "magnetic_order": "none"}, "notes_on_the_results": {"notes": ["The remaining notes are on the crystal's structure and ground state.", "The crystal's relaxation began in space group C2/m with 11 atoms in the primitive cell, and ended within 0.03 Å of the higher symmetry of space group R-3m."]}, "run_times": {"this_property": ["r²SCAN single point with band energies (11 atoms, 48 k-points, bands at 80 k-points): 28 s on 4 vCPUs (Intel Xeon).", "r²SCAN single point with band energies, 4 runs (11 atoms, 48 k-points): from 7 s (bands at 162 k-points) to 18 s (bands at 320 k-points) on 16 vCPUs (Intel Xeon), summing to 56 s.", "BoltzTraP2, band interpolation and Boltzmann transport (11 atoms, 2 bands, 494 irreducible k-points): 3 s on 4 vCPUs (AMD EPYC).", "Together these used 17 vCPU-minutes."]}}